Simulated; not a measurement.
{"fragment": "cyclo[CCHCHCHCH]", "formula": "C5H4", "covered_by": "Si*, 18 in the cell, or 15.6 a nm²", "face": "NiSi₂(111)", "about": "Part of a network of reactions for the thermal atomic layer deposition of NiSi2 on itself. The slab was cut from the crystal at rev-vdW-DF2's lattice (a = 5.437 Å), and is 10.9 Å thick, with its lowest 50% of atoms held and Si outermost. In rev-vdW-DF2 it had the lowest surface energy of 18 endings of 9 low-index faces that aren't polar, each in its smallest cell, at chemical potentials midway between those of the film's equilibria with its two neighbouring solids. In rev-vdW-DF2's tests of this slab with Cl, CO and an adatom, a finer k-mesh than the energies' moved an energy of adsorption by up to 0.02 eV (2.5%), a wider cell (where the site was the same) by 0.009 eV (1.1%), and more held layers by 0.01 eV (1.2%), where the percentages are of those energies' mean size.", "method": "Plane-wave PAW DFT in our DFT code. rev-vdW-DF2 made the structures and vibrations, from starts that learned potentials proposed, and r²SCAN+rVV10, optB88-vdW and RPBE are single points on those structures. optB88-vdW is close kin to rev-vdW-DF2, so their agreement shows little. RPBE has no dispersion, so it binds large fragments too weakly, to the slab and to each other. A star marks what is adsorbed. Energies are electronic, with no zero-point energy unless they say so. PET-MAD ran with D3 dispersion. The slab is Ni36Si72, with its lowest 54 atoms held, in a cell of 1.15 nm² by 32.5 Å, with a dipole correction. Its k-mesh is 2×2 shifted for structures and 3×3 shifted for energies, which are extrapolated from a Gaussian smearing of 0.2 eV. Each energy had a search for lower electronic states. rev-vdW-DF2's also tested for a magnet, and the other methods have spin only where it found one. In a bond or a structure the slab's atoms are marked (s) and the layer's (l), and z is from the slab's highest atom under the layer alone. Atoms count as bonded within 1.22 times the sum of their covalent radii plus 0.1 Å, and hollows of different stacking aren't told apart. Wavenumbers are with the slab held still, so by the reduced mass the stretch of a bond to one of its atoms is too low, by up to about half where that atom is much the lighter. The layer is held still too, so the stretch of a heavy atom's bond to one of its light atoms can be several times too low. The layer serves as the surface. Its atoms stay near their places in the lowest arrangement found in which all touch the slab, and none of the slab's moves by over about 1.8 Å. Each energy is taken against that layer alone. Whatever the equation names is added to the whole layer. Whether such a layer would form, or last at a process's temperature, isn't tested here.", "the_layer_alone_in_rev-vdW-DF2": {"copies_by_their_bonds": {"Si to 1 Ni and 3 Si": 9, "Si to 1 Si": 9}, "contacts_of_bonding_length_between_copies": {"Si–Si": 27}}, "known_errors": ["Against 9 binding energies of H, O and small molecules on Ru, Rh and Ir, derived from measurements, the mean absolute error was 0.33 eV (29% of the mean size) in rev-vdW-DF2, 0.49 (43%) in r²SCAN+rVV10, 0.33 (29%) in optB88-vdW and 0.29 (25%) in RPBE. In rev-vdW-DF2, all of them were too strong. RPBE's error is mostly that of NH₃ and two alkanes, which it binds too weakly or not at all. In rev-vdW-DF2, 7 differences between them of over 0.2 eV (0.61 on average) were 25% off, and 100% had the right sign. So rev-vdW-DF2 missed our pass mark (0.2 eV and 25%, with differences under 50% off and 85% right in sign). Trends between faces are barely tested. No measured case had a halogen, a precursor or a large ligand, or was on Mo or a compound.", "That check is of clean faces. Among spectators only two values were checked, water's binding among O on Ru and CO's barrier to burning among O on Rh (with 0.44 of a layer, against the measured 0.5), and the mean absolute error was 0.18 eV (20% of the mean size) in rev-vdW-DF2, 0.33 (37%) in r²SCAN+rVV10, 0.18 (21%) in optB88-vdW and 0.27 (30%) in RPBE. These are too few for a pass.", "A lower arrangement may exist. A fragment that is no step's reactant has seldom had such a start.", "Of 161 random states and tops on covered faces, a search twice as long from another seed found one lower by over 0.1 eV for 29 (18%), by 1.12 eV at most, and only a higher one for 25. It found one for 1 of the 2 that had none.", "In 14 random cases with no spin in the narrower cells, VASP's r²SCAN+rVV10 gave the saddles' heights over their two ends within 0.008 eV of this program's on average (1.0% of their mean size), and 0.04 eV at worst."], "search": "The learned potential PET-MAD relaxed 112 starts, and then 96 changes to the lowest. Another learned potential relaxed the lowest again, with more starts. DFT relaxed 3 of the proposed structures.", "reaction": "5 CH4(g) → cyclo[CCHCHCHCH]* + 8 H2(g)", "its_energy_eV": {"covered": {"r²SCAN+rVV10": 5.94, "optB88-vdW": 4.86, "RPBE": 6.51, "signs": "agree"}, "clean": {"rev-vdW-DF2": 5.55, "r²SCAN+rVV10": 6.2, "optB88-vdW": 5.52, "RPBE": 6.99}}, "rise_from_the_clean_face_eV": {"r²SCAN+rVV10": -0.26, "optB88-vdW": -0.66, "RPBE": -0.47, "signs": "agree"}, "in_rev-vdW-DF2": {"bonded": "C to 1 Si (×2)", "bonded_on_the_clean_face": "C to 1 Ni and 1 Si; C to 1 Si (×2)", "bonds_to_the_slab_Å": {"C1–Si(l)": [1.89], "C8–Si(l)": [1.97]}, "own_bonds_Å": {"C1–C2": 1.38, "C2–H3": 1.09, "C2–C4": 1.44, "C4–H5": 1.09, "C4–C6": 1.36, "C6–H7": 1.09, "C1–C8": 1.52, "C6–C8": 1.48, "C8–H9": 1.1}, "bader_charge_e": -1.23, "bader_charges_e": {"C1": -0.73, "C2": -0.03, "H3": 0.03, "C4": -0.03, "H5": 0.04, "C6": -0.05, "H7": 0.04, "C8": -0.56, "H9": 0.06}, "work_function_eV": {"the_layer_alone": 4.77, "with_it": 4.14}, "structure_Å": "C1 0.00 0.00 4.60; C2 0.07 1.09 5.43; H3 0.92 1.78 5.49; C4 -1.15 1.24 6.19; H5 -1.34 2.04 6.90; C6 -2.01 0.24 5.84; H7 -3.01 0.07 6.24; C8 -1.39 -0.59 4.79; H9 -1.42 -1.68 4.98; Si(l) 1.09 -0.33 3.09; Si(l) -2.30 -0.42 3.05"}, "doubts": ["Some of these results are doubtful; see the notes after them."], "notes_on_the_results": {"doubts": ["cyclo[CCHCHCHCH]* moves an atom of the slab or the layer by 1.44 Å, so it doesn't simply lie on the face as that was cut."]}, "run_times": ["a search for a fragment's layers with the learned potential PET-MAD (129 atoms): 3,088 s on 16 vCPUs (AMD EPYC).", "anneals by molecular dynamics, and relaxations with a learned potential, and not DFT (126 atoms): 99 s on one shared H100.", "relaxations with a learned potential, and not DFT, 2 runs (126 to 135 atoms): 1 to 47 s each on one shared H100.", "rev-vdW-DF2 relaxation of a slab in our DFT code, 5 runs (126 to 135 atoms): 89 to 700 s each on 16 vCPUs (AMD EPYC, Intel Xeon).", "rev-vdW-DF2 single point on a slab in our DFT code, with a search for lower electronic states, 4 runs (126 to 135 atoms): 61 to 525 s each on 16 vCPUs (AMD EPYC, Intel Xeon).", "a search for a fragment's poses with the learned potential PET-MAD (135 atoms): 1,194 s on 16 vCPUs (Intel Xeon).", "r²SCAN+rVV10 single point on a slab in our DFT code, with a search for lower electronic states, 2 runs (126 to 135 atoms): 257 to 646 s each on 16 vCPUs (AMD EPYC, Intel Xeon).", "optB88-vdW single point on a slab in our DFT code, with a search for lower electronic states, 2 runs (126 to 135 atoms): 72 to 178 s each on 16 vCPUs (AMD EPYC, Intel Xeon).", "RPBE single point on a slab in our DFT code, with a search for lower electronic states, 2 runs (126 to 135 atoms): 45 to 69 s each on 16 vCPUs (AMD EPYC).", "rev-vdW-DF2 force constants of an adsorbate by finite differences in our DFT code, 2 runs (135 atoms): 709 to 1,446 s each on 16 vCPUs (AMD EPYC, Intel Xeon)."]}